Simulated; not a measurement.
{"formula": "Sc3ZrPd4", "space_group": "R-3m", "property": "relaxed structure and formation energy", "method": {"name": "r²SCAN", "program": "dft", "known_error": "On alloys and other crystals with few anions or none in our tests, it missed measured formation enthalpies by 0.05 eV per atom and volumes by 1.5% on average. Its competing phases and elements may have used any of our builds. Put on one zero, their energies agreed within 0.13 meV per atom in nine of ten, but about one magnetic run in fifty ended in another state."}, "notes": ["A learned potential took the relaxation's first steps, and DFT finished it. No distortion of lower symmetry was looked for, except any that an order of spins or orbitals brings, so the crystal may be unstable against one.", "The hull is built from a list of measured and predicted phases of these elements, in the same method. Most of those were relaxed by a learned potential and then loosely by DFT, which in a few left the potential's cell as it was.", "In our tests the cohesive energies of 22 transition metals missed by 0.4 eV per atom on average, and a compound carries its elements' errors in proportion.", "The states at the Fermi level are averaged over about 0.1 eV.", "A label such as Sc1 counts that element's sites, in the structure's order.", "The formation energy is relative to hcp Sc (ferromagnetic in r²SCAN, unlike the real metal; the moments lower that metal by about 40 meV per Sc atom), ω-Zr (lower in r²SCAN than its usual form) and fcc Pd (ferromagnetic in r²SCAN, unlike the real metal; the moments lower that metal by about 10 meV per Pd atom).", "Our list of phases has no other structure of this formula, so none was compared."], "values": {"formation_energy_eV_per_atom": -0.823, "energy_above_hull_meV_per_atom": 28, "cohesive_energy_eV_per_atom": 5.1, "band_gap_eV": 0.0, "states_at_fermi_level_per_eV_per_atom": 0.72, "unenhanced_sommerfeld_coefficient_mJ_per_K2_per_mol_of_atoms": 1.7, "density_g_per_cm3": 7.45, "volume_Å3_per_atom": 18.16, "magnetic_order": "none", "dimensions_of_bonding": 3, "is_polar": false, "nearest_neighbours_Å": {"Zr–Pd": 2.82, "Sc–Pd": 2.83}, "neighbours": {"Sc1": "8 Pd (6 at 2.89 and 2 at 2.94 Å) and 6 Sc at 3.28 Å", "Sc2": "8 Pd at 2.83 to 2.91 Å, 3 Sc at 3.28 Å and 3 Zr at 3.34 Å", "Zr": "8 Pd (2 at 2.82 and 6 at 2.84 Å) and 6 Sc at 3.34 Å", "Pd1": "3 Zr at 2.84 Å, 5 Sc (1 at 2.85, 3 at 2.91 and 1 at 2.94 Å) and 6 Pd (3 at 3.23 and 3 at 3.32 Å)", "Pd2": "1 Zr at 2.82 Å, 7 Sc (3 at 2.83, 1 at 2.88 and 3 at 2.89 Å) and 6 Pd (3 at 3.32 and 3 at 3.38 Å)"}, "lowest_mixture_of_other_formulas": [{"formula": "ScPd", "space_group": "Pm-3m", "share_of_atoms": 0.75, "formation_energy_eV_per_atom": -0.908, "structure_is_from": "the Materials Project"}, {"formula": "ZrPd", "space_group": "Cmcm", "share_of_atoms": 0.25, "formation_energy_eV_per_atom": -0.68, "structure_is_from": "the Materials Project"}], "energy_above_that_mixture_meV_per_atom": 28}, "structure": {"cell": {"a": 4.68, "c": 22.975}, "sites": [["Sc", "3a", 0, 0, 0], ["Sc", "6c", 0, 0, 0.2522], ["Zr", "3b", 0, 0, 0.5], ["Pd", "6c", 0, 0, 0.1282], ["Pd", "6c", 0, 0, 0.3774]], "relaxed_in": "r²SCAN", "before_relaxation": {"source": "a calculated one from the Alexandria database", "space_group": "R-3m", "cell": {"a": 4.706, "c": 23.037}, "sites": [["Sc", "3a", 0, 0, 0], ["Sc", "6c", 0, 0, 0.2516], ["Zr", "3b", 0, 0, 0.5], ["Pd", "6c", 0, 0, 0.1265], ["Pd", "6c", 0, 0, 0.3762]]}}, "notes_on_the_results": {"notes": ["No lower state came from starting with parallel or opposed spins."]}, "run_times": {"relaxation_and_ground_state": ["The learned potential PET-MAD, first guess at the structure, which DFT may not use (8 atoms): 10 s on 4 vCPUs (Intel Xeon).", "r²SCAN single point, 14 runs (8 atoms): from 8 s (256 k-points, light settings) to 20 s (256 k-points, spin-polarised, light settings) on 4 vCPUs, summing to 3.2 min.", "r²SCAN relaxation (8 atoms, 256 k-points, 5 steps): 21 s on 4 vCPUs (Intel Xeon).", "r²SCAN single point with band energies (8 atoms, 338 k-points, bands at 154 k-points): 22 s on 4 vCPUs (AMD EPYC).", "Together these used 16 vCPU-minutes."]}}